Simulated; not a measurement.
{"step": "NH2* → NH* + H*", "face": "Ni₂Al₃(10-11)", "about": "Part of a network of reactions for the thermal atomic layer deposition of Ni2Al3 on itself. The slab was cut from the crystal at rev-vdW-DF2's lattice (a = 4.023, c = 4.895 Å), and is 8.5 Å thick, with its lowest 56% of atoms held and Al outermost. In rev-vdW-DF2 it had the lowest surface energy of 27 endings of 9 low-index faces that aren't polar, each in its smallest cell, at chemical potentials midway between those of the film's equilibria with its two neighbouring solids. In rev-vdW-DF2's tests of this slab with Cl, CO and an adatom, a finer k-mesh than the energies' moved an energy of adsorption by up to 0.01 eV (0.9%), a wider cell (where the site was the same) by 0.01 eV (0.9%), and more held layers by 0.04 eV (2.9%), where the percentages are of those energies' mean size.", "method": "Plane-wave PAW DFT in our DFT code. rev-vdW-DF2 made the structures and vibrations, from starts that learned potentials proposed, and r²SCAN+rVV10, optB88-vdW and RPBE are single points on those structures. optB88-vdW is close kin to rev-vdW-DF2, so their agreement shows little, and RPBE has no dispersion, so it binds large fragments too weakly. A star marks what is adsorbed. Each fragment is alone in its cell on a clean face, where a film that grows is crowded and rough. Energies are electronic, with no zero-point energy unless they say so. The slab is Al60Ni30, with its lowest 50 atoms held, in a cell of 1.21 nm² by 25 Å, with a dipole correction. Its k-mesh is 2×2 shifted for structures and 3×3 for energies, which are extrapolated from a Gaussian smearing of 0.2 eV. Each energy had a search for lower electronic states. rev-vdW-DF2's also tested for a magnet, and the other methods have spin only where it found one. Wavenumbers are with the slab held still, so by the reduced mass the stretch of a bond to one of its atoms is too low, by up to about half where that atom is much the lighter. Reactants and products are each at their lowest found, and apart, from runs that aren't among those timed here. Atoms count as bonded within 1.22 times the sum of their covalent radii plus 0.1 Å, and hollows of different stacking aren't told apart.", "search": "The learned potential PET-MAD began 18 scans and 40 guesses with the bonds half made, and refined the lowest, which it also tried at 24 other places. Another learned potential climbed from 32 copies of the lowest tops. DFT tried 2 of the lowest paths, and a lower one may exist. Moves between sites and conformers are taken to be faster than the step. One calculator jumped between all these structures, which is the likely cause of any warning on its trajectory's energy.", "known_errors": ["Against 15 barriers of small molecules on Ru, Rh, Ir and NiAl, derived from measurements (three are those of functionals that match molecular beams, one of them RPBE), the mean absolute error was 0.41 eV (46% of the mean size) in rev-vdW-DF2, 0.50 (55%) in r²SCAN+rVV10, 0.35 (39%) in optB88-vdW and 0.16 (18%) in RPBE. On average rev-vdW-DF2 put the 7 from the gas 0.56 eV (77%) too low, the 5 splittings on the surface 0.29 eV (31%) too low and the 3 recombinations 0.28 eV (22%) too high. In rev-vdW-DF2, 29 differences between them of over 0.2 eV (0.87 on average) were 58% off, and 86% had the right sign. So rev-vdW-DF2 missed our pass mark (0.2 eV and 25%, with differences under 50% off and 85% right in sign). RPBE met it. Trends between faces are barely tested. No measured case had a halogen, a precursor or a large ligand, or was on Mo or a silicide.", "A random 162 steps were searched again on PET-MAD alone, about three times as hard and from another seed. In rev-vdW-DF2 its top was over 0.1 eV lower (about 14% of a typical barrier) in 24, and that much higher in 11. Only 10 of the lower ones were converged saddles that lead to the products, and those were at most 0.5 eV lower.", "As a test of the program alone, VASP made r²SCAN+rVV10 single points on the same structures for 1099 steps of smaller fragments without spin. Its barriers differed from our DFT code's by a mean 0.004 eV (0.6% of their mean size), and by at most 0.03."], "outcome": "The top is a saddle that was converged on DFT's forces, with a negative curvature along its mode. DFT relaxations from its two sides gave the structures before and after it. Those could stop at 0.05 eV/Å, so either may be a shelf and no true minimum.", "top_above_the_reactants_eV": {"rev-vdW-DF2": 1.58, "r²SCAN+rVV10": 1.66, "optB88-vdW": 1.56, "RPBE": 1.75, "range": "0.19 eV, 12% of their mean size (0.10 eV without RPBE)"}, "reaction_energy_eV": {"rev-vdW-DF2": -0.05, "r²SCAN+rVV10": -0.08, "optB88-vdW": -0.14, "RPBE": 0.1, "range": "0.24 eV, of values near zero (0.09 eV without RPBE)", "signs": "differ, but only by RPBE's"}, "rates": {"about": "By transition-state theory, at kT/h over the highest in free energy of the top and the two sides, with no tunnelling, diffusion or count of equivalent paths. Where two fragments meet, a constant is per site, and is to be multiplied by both coverages. The adsorbate's atoms vibrate harmonically on a rigid slab, with imaginary modes and those under 50 cm⁻¹ raised to that, which understates the entropy of what is loosely bound.", "°C": [200, 300, 400], "forward": {"rev-vdW-DF2_zero_point_change_to_the_top_eV": -0.24, "rev-vdW-DF2_prefactor_over_the_top_at_300_°C_per_s": "9.7e+12", "log10_rate_constant_per_s": {"rev-vdW-DF2": [-1.4, 1.2, 3.0], "r²SCAN+rVV10": [-2.2, 0.5, 2.5], "optB88-vdW": [-1.1, 1.4, 3.2], "RPBE": [-3.2, -0.3, 1.7], "range": [2.1, 1.7, 1.5], "range_without_RPBE": [1.1, 0.9, 0.7]}}, "backward": {"rev-vdW-DF2_zero_point_change_to_the_top_eV": -0.08, "rev-vdW-DF2_prefactor_over_the_top_at_300_°C_per_s": "1.1e+13", "log10_rate_constant_per_s": {"rev-vdW-DF2": [-3.6, -0.7, 1.4], "r²SCAN+rVV10": [-4.7, -1.5, 0.7], "optB88-vdW": [-4.3, -1.2, 1.0], "RPBE": [-3.8, -0.8, 1.3], "range": [1.1, 0.8, 0.7], "range_without_RPBE": [1.1, 0.8, 0.7]}}}, "in_rev-vdW-DF2": {"apart": {"NH2*": "N to 2 Al", "H*": "H to 1 Al", "NH*": "N to 3 Al"}, "along_the_path": {"before": {"eV_against_the_top_on_the_structures_mesh": -1.22, "parting_N1–H2_Å": 1.03, "bonded": "N to 2 Al"}, "top": {"eV_against_the_top_on_the_structures_mesh": 0.0, "parting_N1–H2_Å": 1.53, "bonded": "N to 2 Al; H to 1 Al"}, "after": {"eV_against_the_top_on_the_structures_mesh": -0.7, "parting_N1–H2_Å": 2.55, "bonded": "N to 2 Al; H to 2 Al"}}, "at_the_top": {"bonds_to_the_slab_Å": {"N1–Al(s)": [1.86, 1.91], "H2–Al(s)": [1.95]}, "own_bonds_Å": {"N1–H3": 1.02}, "bader_charge_e": -1.93, "bader_charges_e": {"N1": -1.76, "H2": -0.54, "H3": 0.36}, "work_function_eV": {"clean": 3.87, "with_it": 3.72}, "largest_move_of_a_slab_atom_Å": 0.27, "wavenumbers_cm-1": "1297i 248 352 449 534 722 760 937 3426", "structure_Å": "N1 0.00 0.00 1.33; H2 -0.37 1.46 1.05; H3 0.03 -0.10 2.34; Al(s) 1.48 -0.09 0.12; Al(s) -1.22 -0.71 0.10; Al(s) 0.64 2.75 0.00"}}, "run_times": ["a search for a fragment's poses with the learned potential PET-MAD (93 atoms): 113 s on 16 vCPUs (Intel Xeon).", "a search for a step's saddles with the learned potential PET-MAD (93 atoms): 947 s on 16 vCPUs (Intel Xeon).", "rev-vdW-DF2 search for a saddle and its ends in our DFT code, with the learned potential PET-MAD choosing the steps (93 atoms): 439 s on 16 vCPUs (AMD EPYC).", "rev-vdW-DF2 relaxation of a slab in our DFT code (90 atoms): 31 s on 16 vCPUs (AMD EPYC).", "rev-vdW-DF2 single point on a slab in our DFT code, with a search for lower electronic states, 3 runs (90 to 93 atoms): 43 to 650 s each on 16 vCPUs (AMD EPYC, Intel Xeon).", "r²SCAN+rVV10 single point on a slab in our DFT code, with a search for lower electronic states, 2 runs (90 to 93 atoms): 135 to 173 s each on 16 vCPUs (AMD EPYC, Intel Xeon).", "optB88-vdW single point on a slab in our DFT code, with a search for lower electronic states, 2 runs (90 to 93 atoms): 32 to 116 s each on 16 vCPUs (AMD EPYC, Intel Xeon).", "RPBE single point on a slab in our DFT code, with a search for lower electronic states, 2 runs (90 to 93 atoms): 35 to 42 s each on 16 vCPUs (AMD EPYC).", "searches for saddles and their ends with a learned potential, and not DFT (93 atoms): 5 s on one shared H100.", "rev-vdW-DF2 force constants of an adsorbate by finite differences in our DFT code (93 atoms): 809 s on 16 vCPUs (Intel Xeon)."]}